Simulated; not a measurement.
{"formula": "ZrF4", "space_group": "P2_1/c", "property": "Seebeck coefficient against doping and temperature", "of": {"carriers": "electrons"}, "method": {"name": "Boltzmann equation at a constant relaxation time, on HSE06's bands with spin–orbit coupling, as our own script fitted them to its levels and r²SCAN's", "program": "The DFT code and BoltzTraP2 26.3.1", "known_error": "In our only tests with gaps over 1 eV in r²SCAN, on three oxides and TiCoSb, whose gaps reach 2.2 eV, it fell short of all 14 measured coefficients, typically by a third."}, "notes": ["BoltzTraP2 interpolated the bands from 93 k-points that symmetry leaves distinct, and misses further points near the edges by about 2 meV.", "Each mass is that of one parabolic band with as many electrons and the same conductivity or Seebeck coefficient.", "The values without an axis are for grains of all orientations side by side. In so low a symmetry the axes are the conductivity's principal ones, which are found anew at each doping and temperature.", "While one sign of carrier conducts, the coefficient depends on how the relaxation time changes with energy, and not on its length. The second set of values has scattering in proportion to the density of states, which in doped crystals missed measurements by more, nearly always falling short, and sometimes had the wrong sign.", "Doping only moves the Fermi level in the static crystal's bands, which is crude at 10²¹ per cm³. Phonon drag and polarons are left out, and whether the crystal can be so doped or so heated isn't calculated.", "The remaining notes are on the crystal's structure and ground state.", "The measured crystal that matches it was made under high pressure, and may be only metastable at normal pressure.", "The gap of a halide in r²SCAN is typically 25 to 35% too narrow, by our tests."], "caution": "Some of these results are doubtful; see the notes after them.", "structure": {"cell": {"a": 5.589, "b": 5.602, "c": 7.98, "beta": 105.91}, "sites": [["Zr", "4e", 0.2117, 0.1666, 0.1698], ["F", "4e", 0.0053, 0.0399, 0.7086], ["F", "4e", 0.1414, 0.6578, 0.5213], ["F", "4e", 0.3131, 0.2405, 0.4522], ["F", "4e", 0.4827, 0.0423, 0.7348]], "relaxed_in": "r²SCAN", "starting_structure": "a measured one from the Crystallography Open Database"}, "values": {"net_doping_per_cm3": [1e+18, 1e+19, 1e+20, 1e+21], "seebeck_coefficient_microvolt_per_K": {"300 K": [-628, -430, -238, -86], "600 K": [-720, -522, -325, -144], "900 K": [-764, -566, -368, -176]}, "seebeck_coefficient_with_scattering_by_density_of_states_microvolt_per_K": {"300 K": [-573, -376, -188, -54], "600 K": [-665, -467, -272, -97], "900 K": [-713, -514, -317, -128]}, "seebeck_coefficient_by_axis_microvolt_per_K": {"best conducting": {"300 K": [-631, -433, -241, -87], "600 K": [-722, -524, -327, -144], "900 K": [-764, -566, -368, -175]}, "second": {"300 K": [-636, -438, -246, -91], "600 K": [-727, -529, -332, -148], "900 K": [-769, -571, -373, -179]}, "third": {"300 K": [-602, -404, -210, -62], "600 K": [-690, -492, -297, -130], "900 K": [-747, -549, -352, -169]}}, "conductivity_over_relaxation_time_1e18_per_ohm_m_s": {"300 K": [0.01, 0.099, 0.98, 8.9], "600 K": [0.0091, 0.091, 0.9, 8.4], "900 K": [0.008, 0.08, 0.79, 7.3]}, "conductivity_over_relaxation_time_by_axis_1e18_per_ohm_m_s": {"best conducting": {"300 K": [0.013, 0.13, 1.3, 13], "600 K": [0.013, 0.13, 1.2, 12], "900 K": [0.011, 0.11, 1.1, 10]}, "second": {"300 K": [0.011, 0.11, 1.1, 11], "600 K": [0.011, 0.11, 1.1, 11], "900 K": [0.0099, 0.099, 0.98, 9.3]}, "third": {"300 K": [0.0052, 0.052, 0.49, 2.9], "600 K": [0.0037, 0.037, 0.36, 2.8], "900 K": [0.0029, 0.029, 0.29, 2.5]}}, "fermi_level_above_the_conduction_band_bottom_eV": {"300 K": [-0.12, -0.06, 0.0, 0.12], "600 K": [-0.31, -0.19, -0.06, 0.09], "900 K": [-0.51, -0.33, -0.15, 0.06]}, "conductivity_mass_in_electron_masses": {"300 K": [2.8, 2.8, 2.9, 3.2], "600 K": [3.1, 3.1, 3.1, 3.4], "900 K": [3.5, 3.5, 3.6, 3.8]}, "seebeck_mass_in_electron_masses": {"300 K": [2.8, 2.8, 2.9, 3.0], "600 K": [2.9, 2.9, 2.9, 2.9], "900 K": [2.7, 2.7, 2.7, 2.6]}, "highest_power_factor_over_relaxation_time_1e10_W_per_m_K2_s": {"300 K": 7.0, "600 K": 17, "900 K": 23}, "doping_at_that_power_factor_per_cm3": {"300 K": 4e+20, "600 K": 9e+20, "900 K": 1e+21}, "seebeck_coefficient_at_that_power_factor_microvolt_per_K": {"300 K": -137, "600 K": -152, "900 K": -176}, "gap_of_these_bands_eV": 7.83}, "ground_state": {"method": "r²SCAN", "program": "dft", "energy_above_hull_meV_per_atom": 0, "magnetic_order": "none"}, "notes_on_the_results": {"notes": ["The bands are r²SCAN's, corrected by a fit to HSE06's own levels at 38 k-points. Near the edges the fit misses a point that is left out of it by about 4 meV, on average.", "The bands have a gap of 7.83 eV, against a gap of 6.31 eV in r²SCAN with spin–orbit coupling.", "Within 0.3 eV of their bottom, the conduction bands have minima at Γ (one valley) and at the zone-boundary point k = (0, 0, 0.5) (one valley, 0.14 eV higher). Here k is in the reciprocal axes of the conventional cell. Valleys with a barrier of under 15 meV between them count as one.", "The highest power factor is sought among the dopings of 10¹⁷ to 10²¹ per cm³ that give the coefficient the carriers' own sign, and leave the Fermi level within 0.5 eV of the gap. At 900 K it is still rising at one of those limits."]}, "run_times": {"this_property": ["r²SCAN+SOC single point with band energies, 4 runs (20 atoms, 40 k-points): from 13 s (bands at 8 k-points) to 40 s (bands at 66 k-points) on 16 vCPUs (AMD EPYC), summing to 1.8 min.", "Gaussian-process model of a hybrid's correction to the bands, 3 runs: 1 to 2 s each on 4 vCPUs, summing to 5 s.", "HSE06+SOC single point with band energies, 3 runs (20 atoms, 18 k-points, light settings): from 1.8 min (bands at 12 k-points) to 1.8 min (bands at 9 k-points) on 16 vCPUs (AMD EPYC), summing to 5.3 min.", "BoltzTraP2, band interpolation and Boltzmann transport (20 atoms, 25 bands, 93 irreducible k-points): 6 s on 4 vCPUs (Intel Xeon).", "BoltzTraP2, band interpolation and search for valleys (20 atoms, 25 bands, 93 irreducible k-points): 2 s on 4 vCPUs (Intel Xeon).", "Together these used 1.9 vCPU-hours."]}}